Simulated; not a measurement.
{"formula": "CsScF4", "space_group": "Pmmn", "property": "refractive index and optical absorption", "method": {"name": "r²SCAN by independent particles, moved to HSE06's gap, without excitons, local fields, phonons or spin–orbit coupling", "program": "dft", "known_error": "In our tests on 54 crystals with direct gaps over 1.2 eV, it missed the refractive index measured below the gap by 3% on average, while Abbe numbers were about a quarter too high, and absorption near the edge was often only half the measured."}, "notes": ["The onsets rest on HSE06's gap, which is too narrow in such halides, and leave out excitons, which lower a real edge and so take back part of that error. In our tests on five, that gap lay from 1.5 eV under the measured edge of absorption to 0.3 above it.", "The remaining notes are on the crystal's structure and ground state.", "The gap of a halide in r²SCAN is typically 25 to 35% too narrow, by our tests."], "structure": {"origin_choice": 2, "cell": {"a": 7.953, "b": 7.978, "c": 6.738}, "sites": [["Cs", "2a", 0.25, 0.25, 0.4617], ["Cs", "2b", 0.25, 0.75, 0.4871], ["Sc", "4c", 0, 0, 0], ["F", "4e", 0.25, 0.5483, 0.0436], ["F", "4f", 0.0454, 0.25, 0.0374], ["F", "8g", 0.0316, 0.0188, 0.711]], "relaxed_in": "r²SCAN", "starting_structure": "a guess, made by putting other elements into another crystal's structure, and relaxing or resizing it with learned potentials"}, "values": {"refractive_index_at_long_wavelengths": 1.49, "electronic_permittivity": 2.23, "refractive_index_at_589_nm": 1.5, "refractive_index_at_589_nm_by_polarisation": {"along a": 1.49, "along b": 1.49, "along c": 1.52}, "birefringence_at_long_wavelengths": 0.031, "birefringence_at_589_nm": 0.033, "abbe_number": 85, "onset_of_direct_absorption_at_1_per_μm_eV": 9.14, "onset_above_band_gap_eV": 0.55, "onset_of_direct_absorption_at_10_per_μm_eV": 9.31, "direct_absorption_at_589_nm_per_μm": 0, "efficiency_of_an_ideal_solar_cell_0.5_μm_thick_by_direct_absorption_percent": 0.0}, "ground_state": {"method": "r²SCAN", "program": "dft", "energy_above_hull_meV_per_atom": 0, "magnetic_order": "none"}, "notes_on_the_results": {"notes": ["Every transition is moved up by 1.79 eV, which makes the least direct gap 8.59 eV, as in HSE06. That is also its band gap.", "The transition across r²SCAN's least direct gap, at Γ, is forbidden or nearly so: its Kane energy 2|p|²/m is under 0.01 eV. The first transition at that point whose mean Kane energy is 1 eV or more lies 0.73 eV higher.", "Direct absorption that is under 1 per μm, but can still matter in a thick piece, begins at the least direct gap of 8.59 eV.", "The polarisations' onsets lie close together: their spread, from where one reaches 1 per μm to where all do, is 0.08 eV.", "Up to 16 eV, the mean ε₂, smoothed by 0.1 eV, has peaks of 2.0 at 9.7 eV, 2.8 at 11.9 eV, 3.0 at 12.6 eV and 2.7 at 15.0 eV."]}, "run_times": {"this_property": ["HSE06 single point with band energies (24 atoms, 3×3×3 k-mesh, bands at 7 k-points): 33 s on 16 vCPUs (Intel Xeon).", "r²SCAN single point with independent-particle optics (24 atoms, 48 k-points, 24-point k-mesh for the optics, 214 bands, k·p interpolation between the k-points): 3.0 min on 4 vCPUs (Intel Xeon).", "r²SCAN single point with independent-particle optics (24 atoms, 48 k-points, 1 k-point for the optics, 82 empty bands): 45 s on 4 vCPUs (Intel Xeon).", "Together these used 24 vCPU-minutes."]}}